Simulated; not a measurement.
{"formula": "Dy3AgGeS7", "space_group": "P6_3", "property": "point defect", "of": {"defect": "Fe on Dy's site"}, "method": {"name": "DD-RSH-CAM supercell at one k-point, with the atoms held where r²SCAN left them after a search in PBEsol, and corrected for its size", "program": "VASP 6.6.1, with our DFT code for the band gap and the permittivities, and pydefect 0.10.1 for the correction", "known_error": "Only four levels of V to Ni in semiconductors were checked, which were 0.5 eV from measured ones on average and up to 1.2."}, "notes": ["Charges from +3 to −3 were calculated, in a supercell of 48 atoms whose images lie 10.0 Å apart. There, at one mean-value k-point, away from Γ, VASP relaxed 42 defect structures with PBEsol, and then, with r²SCAN, the best at each charge that the defect held. A relaxation stops, often at its first step in the second functional, once it is predicted to gain under 4 meV more in the first or 8 meV in the second, and that gain is counted. One that runs out of steps may have up to 50 meV left. The size correction (after Kumagai and Oba) uses a static permittivity of 15.8 to 16.3 by axis.", "Where Fe has a partly filled d or f shell, its levels are less sure, since its structures and spins come from semilocal functionals, and a hybrid too can misplace such a shell.", "Only the nearest neighbours are listed, so longer bonds may be left out.", "The remaining notes are on the crystal's structure and ground state.", "Dy is calculated as trivalent, with its 4f electrons held in the core, so their moment and levels are left out. Its PAW file is pslibrary's, regenerated with an added f projector that was set by agreement with VASP.", "r²SCAN puts Cu's and Ag's filled d levels too high, so such a compound's gap is typically 0.6 to 1.1 eV too narrow, and can close."], "caution": "Some of these results are doubtful; see the notes after them.", "structure": {"cell": {"a": 9.981, "c": 5.774}, "sites": [["Ag", "2a", 0, 0, 0], ["Dy", "6c", 0.1332, 0.361, 0.3978], ["Ge", "2b", "1/3", "2/3", 0.813], ["S", "2b", "1/3", "2/3", 0.1919], ["S", "6c", 0.107, 0.275, 0.9366], ["S", "6c", 0.1016, 0.5807, 0.6514]], "relaxed_in": "r²SCAN", "starting_structure": "a guess, made by putting other elements into another crystal's structure, and relaxing or resizing it with learned potentials"}, "values": {"host_band_gap_eV": 3.15, "stable_charges": [2, 0, -1], "transition_levels": [{"charges": "+2/0", "above_valence_band_eV": 0.35, "below_conduction_band_eV": 2.8}, {"charges": "0/-1", "above_valence_band_eV": 0.6, "below_conduction_band_eV": 2.55}]}, "ground_state": {"method": "r²SCAN", "program": "our DFT code", "energy_above_hull_meV_per_atom": 10, "magnetic_order_without_4f_moments": "none"}, "notes_on_the_results": {"notes": ["VASP then ran DD-RSH-CAM on seven of the defect's structures and on the perfect cell, with the atoms held. Those are the states that were stable in r²SCAN or might become so, with any other spin that lay lowest in PBEsol but that neither of the two could hold, and the hybrid hasn't tested any other charge. The valence-band top is the perfect cell's highest level, moved by r²SCAN's step from its k-point to the true top, and the gap of 3.2 eV is DD-RSH-CAM's by our DFT code. The 4f electrons of Dy are held in the core, so any band edge, level or trapping that they would bring is left out. DD-RSH-CAM's share of exact exchange falls from 100% at short range to 14% at long range, which is the inverse of the crystal's electronic permittivity, and is half way between at 0.4 Å.", "As the Fermi level rises through the gap, the defect's charge goes from +2 to 0, then −1. (+2/0) lies 0.35 eV above the valence-band top and 2.80 eV below the conduction-band bottom. It takes more than one electron at once (negative U), and there the charge +1 lies 0.46 eV higher. (0/−1) lies 0.60 eV above the valence-band top and 2.55 eV below the conduction-band bottom.", "Counting from the valence-band top, the study from r²SCAN's energies, in HSE06's gap of 2.9 eV, has (+2/+1) at 0.24 eV; (+1/0) at 0.28 eV; (0/−1) at 0.98 eV; (−1/−2) at 2.37 eV. That puts (+2/+1) 2.68 eV, (+1/0) 2.64 eV, (0/−1) 1.95 eV and (−1/−2) 0.56 eV below HSE06's conduction-band bottom.", "At a charge of −1, with four unpaired electrons and 97% of the atoms' spin on one Fe, it has 5 S at 2.32 to 2.68 Å, where Dy had 8 S at 2.77 to 3.20 Å and 1 Ag at 3.21 Å (of which 1 Ag is now 3.59 Å away and 3 S are now 3.69 to 4.00 Å away), and lies 0.9 Å off the site. At a charge of 0, with five unpaired electrons and 89% of the atoms' spin on one Fe, it has 5 S at 2.32 to 3.07 Å and 1 Ag at 3.25 Å, where Dy had 8 S at 2.77 to 3.20 Å and 1 Ag at 3.21 Å (of which 3 S are now 3.82 to 3.94 Å away), and lies 0.9 Å off the site. At a charge of +2, with three unpaired electrons and 86% of the atoms' spin on one Fe, it has 6 S at 2.29 to 2.76 Å, where Dy had 8 S at 2.77 to 3.20 Å and 1 Ag at 3.21 Å (of which 1 Ag is now 3.93 Å away and 2 S are now 3.62 to 3.79 Å away), and lies 0.7 Å off the site, and one S atom has moved 1.8 Å off its site, and two S have formed a bond of 2.11 Å.", "At a charge of +2, DD-RSH-CAM leaves a force of 1.6 eV/Å, net of any in the perfect cell, on an atom, so that state might gain up to some tenths of an eV by relaxing."]}, "run_times": {"this_property": ["Our DFT code, r²SCAN DFPT permittivity and Born charges with their ground state (24 atoms, 45 k-points, 288-point k-mesh for the field's response in a reduced basis): 14 min on 16 vCPUs (Intel Xeon).", "Our DFT code, RPA@r²SCAN dielectric matrix at one q-point with its ground state (24 atoms, 2 k-points, 2,078 empty bands, 150 eV screening cutoff): 3.2 min on 16 vCPUs (Intel Xeon).", "Our DFT code, DD-RSH-CAM single point (24 atoms, 36 k-points): 2.5 min on 16 vCPUs (AMD EPYC).", "Our DFT code, DD-RSH-CAM's screened stand-in single point with band energies (24 atoms, 36 k-points, bands at 4 k-points): 8.2 min on 16 vCPUs (Intel Xeon).", "Our DFT code, r²SCAN single point (24 atoms, 36 k-points): 14 s on 4 vCPUs (AMD EPYC).", "Our DFT code, HSE06 single point with band energies (24 atoms, 36 k-points, bands at 4 k-points): 11 min on 16 vCPUs (Intel Xeon).", "Our DFT code, r²SCAN single point with band energies (24 atoms, 45 k-points, bands at 4 k-points): 22 s on 4 vCPUs (AMD EPYC).", "Our DFT code, r²SCAN DFPT Γ-point phonons, permittivity and Born charges with their ground state (24 atoms, 45 k-points, 288-point k-mesh for the field's response in a reduced basis): 26 min on 16 vCPUs (Intel Xeon).", "pydefect, finite-size charge corrections, 54 runs: 1 to 5 s each on 4 vCPUs, summing to 2.4 min.", "Its runs, timed or not, include those on the perfect crystal, and the semilocal search for the defect's structures."]}}